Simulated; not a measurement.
{"formula": "Au2Pb", "space_group": "Fd-3m", "property": "optical response and colour of a metal", "method": {"name": "r²SCAN", "program": "dft", "known_error": "In our tests on 21 metals, its reflectance near 633 nm missed the measured one by 4 percentage points in the median, but by 19 to 28 in copper, TiN and AuAl₂, and in an earlier test by 38 in VN."}, "notes": ["The spectrum is that of independent particles, without local fields or spin–orbit coupling. The free electrons' damping isn't calculated, but taken as 0.1 eV. The transitions between bands are smeared by 0.1 eV, and their lifetimes, which would smooth peaks and dips, are left out.", "A reflectance is a flat surface's at normal incidence, and the colour is that of its mirror reflection in daylight. They and ε are means over polarisations. The film is free-standing and has that mean ε, and the sunlight is AM1.5G. The sphere is far smaller than the wavelength, and a value for a range is a mean over photon energy. The dip is the lowest clear local minimum from 390 to 750 nm, and its place is only rough.", "r²SCAN puts the filled d bands of Au too high, so any transitions from them begin too low, in a true metal by some tenths of an eV.", "The lowest plasmon is taken as the first energy at which ε₁ rises through zero with an ε₂ under 2, or under 5 if that zero is sharp. The strongest peak of energy loss can lie far higher. Over 8 eV ε₁ often grazes zero, so the plasmon can be many eV wide, and another zero could have counted. Its energy hasn't been tested against measurement.", "The remaining notes are on the crystal's structure and ground state.", "A real form can lie above another if it is made at high pressure or temperature. DFT can also misrank two forms, as r²SCAN puts rutile above anatase, and hcp Co above bcc."], "caution": "The crystal's structure or ground state is in some doubt; see the notes after the results.", "values": {"unscreened_plasma_energy_of_free_electrons_eV": 2.75, "lowest_plasmon_eV": 12.06, "interband_onset_eV": null, "reflectance_percent": {"450 nm": 61, "550 nm": 57, "633 nm": 58, "650 nm": 59}, "permittivity_at_633_nm": {"ε1": -4.4, "ε2": 19}, "dip_in_reflectance": {"wavelength_nm": 580, "reflectance_percent": 55}, "interband_ε2": {"0.5 eV": 75, "0.75 eV": 99, "1 eV": 91, "1.25 eV": 44, "1.5 eV": 26, "2 eV": 19, "3 eV": 13, "5 eV": 7.0}, "plasmonic_quality_−ε1/ε2_at_633_nm": 0.22, "colour_CIELAB": {"L*": 81, "a*": -1, "b*": -2, "C*": 3}, "sunlight_absorbed_by_an_opaque_piece_percent": 34, "daylight_through_a_10_nm_film_percent": 20, "absorption_of_a_small_sphere_in_water_um2_per_um3": {"400 to 700 nm": 15, "700 to 1350 nm": 3.7}, "mean_interband_ε2_from_800_to_2500_nm": 69}, "structure": {"origin_choice": 2, "cell": {"a": 8.043}, "sites": [["Au", "16c", 0, 0, 0], ["Pb", "8b", 0.375, 0.375, 0.375]], "relaxed_in": "r²SCAN", "starting_structure": "a measured one from the Crystallography Open Database"}, "measured": ["The measured plasma energy is 3.9 eV, a mean that includes the distorted phases below 97 K, from 9 to 300 K, by optical reflectivity, on a single crystal (Kemmler et al., arXiv:1810.10487, 2018)."], "ground_state": {"method": "r²SCAN", "program": "dft", "energy_above_hull_meV_per_atom": 14, "magnetic_order": "none"}, "notes_on_the_results": {"notes": ["The mean ε₁ first rises through zero at 0.30 eV, but with an ε₂ of 124 that is too damped to count as a plasmon. The lowest zero that is sharp, or has little loss, is the plasmon at 12.06 eV.", "Up to 8 eV, the mean ε₂ of the transitions between bands has a local peak of 100 at 0.8 eV. It is already over 1 at 0.3 eV, the lowest energy that is looked at, so no onset is given. A clear window, in which it stays under 1 just above the plasmon, is looked for only where the plasmon lies under 5 eV.", "The absorption of a small sphere of it in water has no strong, clear peak between 0.5 and 5 eV, but rises to 76 μm² per μm³ by 5 eV. The sphere's plasmon needs ε₁ near −3.5 and a small ε₂.", "The remaining notes are on the crystal's structure and ground state.", "Another structure of this formula, one from the Materials Project in space group Pbcn, lies 6 meV per atom below the crystal."]}, "run_times": {"this_property": ["r²SCAN single point with independent-particle optics (6 atoms, 8×8×8 k-mesh, 38 empty bands): 9.5 min on 4 vCPUs (AMD EPYC)."]}}